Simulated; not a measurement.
{"fragment": "Al(CH3)3", "formula": "AlC3H9", "covered_by": "Ta*, 25 in the cell, or 17.9 a nm²", "face": "Al₃Ta(110)", "about": "Part of a network of reactions for the thermal atomic layer deposition of Al3Ta on itself. The slab was cut from the crystal at rev-vdW-DF2's lattice (a = 3.846, c = 8.550 Å), and is 8.1 Å thick, with its lowest 57% of atoms held and Al outermost. In rev-vdW-DF2 it had the lowest surface energy of 23 endings of 9 low-index faces that aren't polar, each in its smallest cell, at chemical potentials midway between those of the film's equilibria with its two neighbouring solids. In rev-vdW-DF2's tests of this slab with Cl, CO and an adatom, a finer k-mesh than the energies' moved an energy of adsorption by up to 0.01 eV (0.7%), a wider cell (where the site was the same) by 0.01 eV (0.6%), and more held layers by 0.04 eV (2.3%), where the percentages are of those energies' mean size.", "method": "Plane-wave PAW DFT in our DFT code. rev-vdW-DF2 made the structures and vibrations, from starts that learned potentials proposed, and r²SCAN+rVV10, optB88-vdW and RPBE are single points on those structures. optB88-vdW is close kin to rev-vdW-DF2, so their agreement shows little. RPBE has no dispersion, so it binds large fragments too weakly, to the slab and to each other. A star marks what is adsorbed. Energies are electronic, with no zero-point energy unless they say so. PET-MAD ran with D3 dispersion. The slab is Al66Ta18, with its lowest 48 atoms held, in a cell of 1.40 nm² by 27.5 Å, with a dipole correction. Its k-mesh is 2×2 shifted for structures and 3×3 for energies, which are extrapolated from a Gaussian smearing of 0.2 eV. Each energy had a search for lower electronic states. rev-vdW-DF2's also tested for a magnet, and the other methods have spin only where it found one. In a bond or a structure the slab's atoms are marked (s) and the layer's (l), and z is from the slab's highest atom under the layer alone. Atoms count as bonded within 1.22 times the sum of their covalent radii plus 0.1 Å, and hollows of different stacking aren't told apart. Wavenumbers are with the slab held still, so by the reduced mass the stretch of a bond to one of its atoms is too low, by up to about half where that atom is much the lighter. The layer is held still too, so the stretch of a heavy atom's bond to one of its light atoms can be several times too low. The layer serves as the surface. Its atoms stay near their places in the lowest arrangement found in which all touch the slab, and none of the slab's moves by over about 1.8 Å. Each energy is taken against that layer alone. Whatever the equation names is added to the whole layer. Whether such a layer would form, or last at a process's temperature, isn't tested here.", "the_layer_alone_in_rev-vdW-DF2": {"copies_by_their_bonds": {"Ta to 1 Al": 11, "Ta to 4 Al and 1 Ta": 6, "Ta to 5 Al": 6, "Ta to 2 Al": 2}, "contacts_of_bonding_length_between_copies": {"Ta–Ta": 77}, "it_rebuilds_the_face": "It moves atoms of the slab by up to about 1.1 Å."}, "known_errors": ["Against 9 binding energies of H, O and small molecules on Ru, Rh and Ir, derived from measurements, the mean absolute error was 0.33 eV (29% of the mean size) in rev-vdW-DF2, 0.49 (43%) in r²SCAN+rVV10, 0.33 (29%) in optB88-vdW and 0.29 (25%) in RPBE. In rev-vdW-DF2, all of them were too strong. RPBE's error is mostly that of NH₃ and two alkanes, which it binds too weakly or not at all. In rev-vdW-DF2, 7 differences between them of over 0.2 eV (0.61 on average) were 25% off, and 100% had the right sign. So rev-vdW-DF2 missed our pass mark (0.2 eV and 25%, with differences under 50% off and 85% right in sign). Trends between faces are barely tested. No measured case had a halogen, a precursor or a large ligand, or was on Mo or a compound.", "In all 26 whole reactions that were checked against tabulated enthalpies (of metal halides, carbonyls and RuO₄), all four methods put the way from the gaseous precursor to the film too far uphill, by a mean 1.6 to 1.9 eV a molecule (47% to 57% of the mean size). Their spread doesn't show this error, and how it's shared among the steps is unknown.", "That check is of clean faces. Among spectators only two values were checked, water's binding among O on Ru and CO's barrier to burning among O on Rh (with 0.44 of a layer, against the measured 0.5), and the mean absolute error was 0.18 eV (20% of the mean size) in rev-vdW-DF2, 0.33 (37%) in r²SCAN+rVV10, 0.18 (21%) in optB88-vdW and 0.27 (30%) in RPBE. These are too few for a pass.", "A lower arrangement may exist. A fragment that is no step's reactant has seldom had such a start.", "Of 161 random states and tops on covered faces, a search twice as long from another seed found one lower by over 0.1 eV for 29 (18%), by 1.12 eV at most, and only a higher one for 25. It found one for 1 of the 2 that had none.", "In 14 random cases with no spin in the narrower cells, VASP's r²SCAN+rVV10 gave the saddles' heights over their two ends within 0.008 eV of this program's on average (1.0% of their mean size), and 0.04 eV at worst."], "search": "The learned potential PET-MAD relaxed 112 starts, and then 64 changes to the lowest. The starts brought the free molecule down onto the layer, and as that could bond its centre to the surface, 48 more were docked. Another learned potential relaxed the lowest again, with more starts. DFT relaxed 5 of the proposed structures.", "reaction": "Al(CH3)3(g) → Al(CH3)3*", "its_energy_eV": {"covered": {"rev-vdW-DF2": -3.08, "r²SCAN+rVV10": -3.72, "optB88-vdW": -2.94, "RPBE": -1.83, "range": "1.89 eV, 65% of their mean size (0.78 eV without RPBE)", "signs": "agree"}}, "in_rev-vdW-DF2": {"bonded": "Al to 5 Ta; C to 1 Ta (×2); H to 1 Ta (×2); C to 2 Ta", "bonds_to_the_slab_Å": {"Al1–Ta(l)": [2.74, 2.75, 2.81, 2.91, 3.0], "C2–Ta(l)": [2.58], "H4–Ta(l)": [2.18], "C6–Ta(l)": [2.48, 2.61], "C10–Ta(l)": [2.51], "H13–Ta(l)": [2.14]}, "own_bonds_Å": {"Al1–C2": 2.07, "C2–H4": 1.14, "Al1–C6": 2.24, "Al1–C10": 2.09, "C10–H13": 1.14}, "bader_charge_e": -0.59, "bader_charges_e": {"Al1": 1.68, "C2": -0.71, "C6": -0.76, "C10": -0.72}, "work_function_eV": {"the_layer_alone": 4.11, "with_it": 3.68}, "wavenumbers_cm-1": "104 114 128 160 169 188 204 209 227 259 288 317 353 476 490 509 529 604 631 647 696 1223 1241 1262 1276 1296 1312 1379 1405 1412 2485 2498 2745 2819 2890 2931 2934 2991 2997", "structure_Å": "Al1 0.00 0.00 3.35; C2 1.52 -1.04 4.30; H3 2.34 -0.33 4.52; H4 2.10 -1.95 3.92; H5 1.10 -1.41 5.24; C6 -0.04 2.12 4.09; H7 0.06 1.56 5.04; H8 -1.01 2.66 4.22; H9 0.75 2.90 4.17; C10 -1.64 -0.81 4.35; H11 -1.23 -1.27 5.27; H12 -2.28 0.04 4.63; H13 -2.42 -1.58 4.02; Ta(l) 1.20 -2.02 1.93; Ta(l) -1.56 -1.89 2.09; Ta(l) 1.17 2.25 1.92; Ta(l) -0.18 0.08 0.55; Ta(l) -1.55 2.15 1.96"}, "notes": ["So that value says nothing of the layer's effect, and isn't given."], "doubts": ["Some of these results are doubtful; see the notes after them."], "notes_on_the_results": {"doubts": ["In rev-vdW-DF2 3 of 5 starts of Al(CH3)3* didn't stay as they were. The lowest of those became Al(CH3)* + 2 CH3*, 0.67 eV below the given state, which may be short-lived.", "On PET-MAD 36 of 112 starts of Al(CH3)3* broke up, so it may split as it lands. Its state is only the lowest that stayed whole."]}, "run_times": ["a search for a fragment's layers with the learned potential PET-MAD (114 atoms): 4,065 s on 16 vCPUs (AMD EPYC).", "anneals by molecular dynamics, and relaxations with a learned potential, and not DFT (109 atoms): 120 s on one shared H100.", "relaxations with a learned potential, and not DFT, 2 runs (109 to 122 atoms): 1 to 43 s each on one shared H100.", "rev-vdW-DF2 relaxation of a slab in our DFT code, 6 runs (109 to 122 atoms): 377 to 3,420 s each on 16 vCPUs (AMD EPYC, Intel Xeon).", "rev-vdW-DF2 single point on a slab in our DFT code, with a search for lower electronic states, 4 runs (109 to 122 atoms): 120 to 789 s each on 16 vCPUs (AMD EPYC, Intel Xeon).", "a search for a fragment's poses with the learned potential PET-MAD (122 atoms): 1,621 s on 16 vCPUs (AMD EPYC).", "r²SCAN+rVV10 single point on a slab in our DFT code, with a search for lower electronic states, 2 runs (109 to 122 atoms): 425 to 722 s each on 16 vCPUs (AMD EPYC, Intel Xeon).", "optB88-vdW single point on a slab in our DFT code, with a search for lower electronic states, 2 runs (109 to 122 atoms): 177 to 207 s each on 16 vCPUs (Intel Xeon).", "RPBE single point on a slab in our DFT code, with a search for lower electronic states, 2 runs (109 to 122 atoms): 157 to 177 s each on 16 vCPUs (Intel Xeon).", "rev-vdW-DF2 force constants of an adsorbate by finite differences in our DFT code, 3 runs (122 atoms): 672 to 2,777 s each on 16 vCPUs (AMD EPYC, Intel Xeon)."]}